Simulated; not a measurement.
{"title": "HCl splitting its H–Cl bond, from starts over Hf and O, on amorphous HfO₂ with 6.7 OH per nm²", "sort": "an etchant's dissociation", "process": "chemical etching, by neutral molecules or atoms in a vacuum, with no ions, light or solvent", "equation": "the surface + HCl(g) → Cl (on 1 Hf) + H (on 1 O)", "notation": "A star marks an atom that is bound to the rest of the solid, a dot a dangling bond, and (g) one molecule or atom in the gas.", "surface": "amorphous HfO₂ with 6.7 OH per nm².", "molecules": ["HCl, hydrogen chloride"], "series": [{"series": "A molecule parts over two of the surface's atoms (the proton's relay: none; the surface: amorphous HfO₂ with 6.7 OH per nm²; the atoms to which its halves are drawn: Hf and O)", "what_changes": "the etchant", "here": "HCl"}, {"series": "A molecule parts over two of the surface's atoms (the etchant: HCl; the proton's relay: none; the atoms to which its halves are drawn: a cation and O)", "what_changes": "the surface and its site", "here": "amorphous HfO₂ with 6.7 OH per nm²; Hf and O"}], "method": {"slab": "The slab was cut from a glass that the learned potential PET-MAD-S 1.6 quenched from the melt, and that r²SCAN+rVV10 relaxed to zero stress. Its lower part is held, and carries three split water molecules. That potential placed the water, and annealed the slab, and r²SCAN+rVV10 then chose among several forms. For this record DFT relaxed all but the 49 held atoms of the slab's 105 (Hf₂₈H₁₄O₆₃), in a periodic cell of 11.05 by 10.82 Å at 92° (1.19 nm²) that is 27.5 Å high.", "dft": "Plane-wave PAW DFT, with a cutoff of 540 eV (around which the plane waves fade out), the Γ point alone, Gaussian smearing of 0.01 eV and a dipole correction. Each gas is one molecule in a box, at the same cutoff. Structures were converged on r²SCAN+rVV10's own forces, to 0.03 eV/Å unless a doubt says otherwise, by our optimiser, in which a learned potential only chooses the next point. Each energy is then a single point with a search for lower electronic states, magnetic ones included. The values in HSE06-D3(BJ), rev-vdW-DF2, RPBE and ωB97M-V are such single points on r²SCAN+rVV10's structures, and not those methods' own minima or saddles. RPBE has no dispersion term, so can put a state that dispersion binds, as it does a large adsorbed molecule, far too high.", "search": "Paths were searched with the potential PET-MAD (PET-MAD-S 1.6, learned from r²SCAN without spin), with D3(BJ) added. From 10 choices of reacting atoms it relaxed 179 poses with the bonds half made, tried to climb from 35 of them to saddles, and drove the bonds from 16 other starts, and found 15 paths, repeats included. The choices were of these sorts: over two bonded atoms; over two atoms that aren't bonded. One of the lowest paths was then tried in DFT. A lower path, or another reaction altogether, may exist. Any barrier between the gas and the path's start wasn't searched for in DFT. Beside those counts, a second search from 38 new starts, with another learned potential, offered DFT two further paths.", "zero_point_terms": "They are harmonic, from the vibrations of 13 atoms at and around the reacting bonds, with all the others held."}, "known_errors": ["This sort of step hasn't been checked against measurements. Where 17 saddles from the same search were set against experiments, mostly for small molecules on silicon and metals, r²SCAN+rVV10's energy from the gas was off by 0.38 eV on average (70% of their mean size), and too low in 16.", "In a random 44 steps with a whole barrier, a harder search from another seed moved that by a mean 0.04 eV (3%), and lowered no highest saddle by over 0.05 eV, but in two it found only a barrier 0.3 or 0.5 eV (5 or 48%) higher. Of eight with a partial or stray path, it lowered one by 1.05 eV (75% of those barriers' mean). Of 11 with no barrier, it gave a saddle in one. ", "Energies are electronic ones, extrapolated to no smearing, with no zero-point, thermal or entropy terms and no spin–orbit coupling. They hold for this slab and coverage, and the slab's size wasn't varied for this case."], "doubts": ["This is one patch of 1.2 nm² of one glass, whose sites differ from each other and from other patches'."], "reacting_bonds": {"mechanism_searched": "The molecule's Cl is drawn towards Hf, but may end elsewhere. Its H is drawn towards O, but may end elsewhere.", "site_and_mechanism": "over two bonded atoms", "bonds_to_break": ["Cl106–H107"], "pairs_that_the_search_drew_together": ["Hf71–Cl106", "O61–H107"]}, "outcome": "No barrier was found along this path. DFT followed it downhill to the reacted state. It starts 0.15 eV below the reactants apart, with the gas's nearest atom 2.7 Å from one of the surface's. The gas can also stay whole, as the adsorbed complex, and the barrier from that is unknown.", "values": [{"quantity": "barrier from the path's start to its end", "definition": "No saddle was found, in r²SCAN+rVV10. The other methods didn't test that.", "eV": {"r²SCAN+rVV10": 0.0}}, {"quantity": "adsorption energy", "definition": "The energy of the adsorbed complex less that of the reactants apart. It's negative where the gas binds, before it reacts. Only places near the reacting sites were searched.", "eV": {"HSE06-D3(BJ)": -0.46, "rev-vdW-DF2": -0.39, "RPBE": -0.03, "ωB97M-V": -0.38}, "zero_point_term_to_add_eV": {"r²SCAN+rVV10": 0.04}}, {"quantity": "reaction energy", "definition": "The energy of the path's end less that of the reactants apart. It's negative where the step releases energy. The product is the minimum in which this path ends, and may not be the lowest.", "eV": {"r²SCAN+rVV10": -1.16, "HSE06-D3(BJ)": -1.2, "rev-vdW-DF2": -0.97, "RPBE": -0.31, "ωB97M-V": -1.14}, "agreement": "The slab's 4 methods with dispersion agree on the sign, and span 0.23 eV, or 20% of r²SCAN+rVV10's value. RPBE, without dispersion, has the same sign as r²SCAN+rVV10.", "zero_point_term_to_add_eV": {"r²SCAN+rVV10": 0.12}}], "notes": ["A separate search over sites and conformers found no product of this equation alone that lies more than 0.05 eV below this path's."], "states": {"about": "All of these are r²SCAN+rVV10's, unless a key names another method. An atom's number is its place in the cell, and a bonded neighbour is any atom within about 1.3 times the sum of the covalent radii, which at a saddle can be a mere contact. Energies count from the surface before the step, with any arriving gas far away. Stiff vibrations are the harmonic ones above 1300 cm⁻¹, of the atoms around the reacting bonds alone. A slab's gap and edges are those of the whole thin slab at its k-points, surface states and underside included, so they aren't the material's own. Where a molecule has no bound empty level, its LUMO is a state of its box. The dipole is the whole cell's, and is positive where its positive end is on top.", "in_order": [{"state": "the surface before the step", "is": "a minimum", "stiff_vibrations_per_cm": [1323, 2606, 3674], "bonded_neighbours_Å": {"O61": "Hf62 2.01, Hf52 2.13, Hf71 2.25", "Hf71": "O100 2.00, O56 2.04, O80 2.06, O70 2.12, O67 2.20, O61 2.25"}, "bader_charges_e": {"O61": -1.36, "Hf71": 2.71}, "gap_eV": {"r²SCAN+rVV10": 4.29, "HSE06-D3(BJ)": 5.31}, "band_edges_from_the_vacuum_eV": {"r²SCAN+rVV10": {"highest_filled": -5.69, "lowest_empty": -1.4}, "HSE06-D3(BJ)": {"highest_filled": -6.39, "lowest_empty": -1.07}}}, {"state": "the arriving gas", "is": "a molecule of HCl", "lengths_Å": {"Cl106–H107": 1.28}, "stiff_vibrations_per_cm": [2974], "bonded_neighbours_Å": {"Cl106": "H107 1.28", "H107": "Cl106 1.28"}, "bader_charges_e": {"Cl106": -0.29, "H107": 0.29}, "homo_lumo_gap_eV": {"r²SCAN+rVV10": 7.77, "HSE06-D3(BJ)": 8.29}}, {"state": "the adsorbed complex", "is": "a minimum off the path, the lowest that was found with the gas whole, which may lie at another site", "lengths_Å": {"Cl106–H107": 1.33, "H107–O80": 1.67, "H107–Hf71": 2.83}, "stiff_vibrations_per_cm": [1320, 2207, 2594, 3660], "bonded_neighbours_Å": {"Hf71": "O100 2.00, O56 2.03, O80 2.10, O70 2.11, O67 2.21, O61 2.24", "O80": "Hf71 2.10, Hf69 2.11, Hf62 2.17", "Cl106": "H107 1.33", "H107": "Cl106 1.33"}, "bader_charges_e": {"Hf71": 2.71, "O80": -1.36, "Cl106": -0.46, "H107": 0.4, "sum over the atoms from the gas": -0.06}, "gap_eV": {"r²SCAN+rVV10": 4.29, "HSE06-D3(BJ)": 5.39}, "dipole_e_Å": 0.2}, {"state": "the path's start", "is": "no minimum, but the point from which DFT's free relaxation began, as the potential's search placed it", "energy_eV": -0.15, "lengths_Å": {"Cl106–H107": 1.28, "Hf71–Cl106": 5.95, "O61–H107": 5.31}}, {"state": "the path's end", "is": "a minimum", "energy_eV": -1.16, "lengths_Å": {"Cl106–H107": 2.15, "Hf71–Cl106": 5.2, "O61–H107": 1.0}, "stiff_vibrations_per_cm": [1332, 2320, 3150, 3603], "bonded_neighbours_Å": {"O61": "H107 1.00, Hf62 2.10, Hf52 2.23, Hf71 2.71", "Hf71": "O100 1.98, O56 2.03, O80 2.04, O67 2.08, O70 2.10, O61 2.71", "Cl106": "Hf73 2.73", "H107": "O61 1.00"}, "bader_charges_e": {"O61": -1.35, "Hf71": 2.69, "Cl106": -0.77, "H107": 0.61, "sum over the atoms from the gas": -0.15}, "gap_eV": {"r²SCAN+rVV10": 4.32, "HSE06-D3(BJ)": 5.41}, "dipole_e_Å": 0.16, "other_bonds_since_the_reactants": "Hf73–Cl106 formed, and O61–Hf71 parted"}]}, "structures": {"about": "Positions in Å of the reacting groups and the atoms that hold them, with the vacuum along +z. The minima and saddles are r²SCAN+rVV10's. The slab is periodic in its plane, so two bonded atoms may be printed a cell apart.", "the path's start": "Hf52 7.48 3.12 13.61; O56 6.73 6.88 13.47; O61 8.28 4.70 14.80; Hf62 10.23 5.15 14.58; O67 7.94 8.76 14.84; O70 5.87 5.32 15.84; Hf71 7.43 6.69 15.38; Hf73 7.61 10.94 15.14; O80 9.47 6.84 15.62; O100 6.69 7.61 17.00; Cl106 7.45 4.17 20.77; H107 8.33 4.83 20.11", "the path's end": "Hf52 7.47 3.10 13.52; O56 6.79 6.92 13.51; O61 8.38 4.43 15.06; Hf62 10.30 5.16 14.61; O67 7.94 8.84 14.90; O70 5.95 5.41 15.83; Hf71 7.36 6.91 15.46; Hf73 7.63 11.09 15.25; O80 9.40 6.81 15.58; O100 6.50 7.85 16.98; Cl106 8.54 2.14 17.15; H107 8.36 3.83 15.85"}, "run_times": ["search for the step's paths with the learned potential PET-MAD and D3(BJ) (107 atoms): 3,665 s on 16 vCPUs (AMD EPYC).", "starts for a second search with the learned potential PET-MAD and D3(BJ) (107 atoms): 327 s on 8 vCPUs (AMD EPYC).", "searches for saddles and their ends with a learned potential, and not DFT (107 atoms): 45 s on one shared H100.", "single points on a second search's paths with the learned potential PET-MAD and D3(BJ) (107 atoms): 108 s on 4 vCPUs (AMD EPYC).", "r²SCAN+rVV10 relaxation, with the learned potential PET-MAD choosing the steps, 6 runs (105 to 107 atoms): 40 to 128 s each on 16 vCPUs (AMD EPYC, Intel Xeon).", "r²SCAN+rVV10 single point, with a search for lower electronic states, 8 runs (105 to 107 atoms): 77 to 193 s each on 16 vCPUs (AMD EPYC, Intel Xeon).", "r²SCAN+rVV10 relaxation of a molecule in the DFT code, with the learned potential PET-MAD choosing the steps (2 atoms): 11 s on 8 vCPUs (AMD EPYC).", "r²SCAN+rVV10 single point of a molecule in the DFT code, with a search for lower electronic states (2 atoms): 15 s on 8 vCPUs (AMD EPYC).", "r²SCAN+rVV10 search for saddles and their ends in the DFT code, with the learned potential PET-MAD choosing the steps (107 atoms): 309 s on 16 vCPUs (AMD EPYC).", "search for the lowest product with the learned potential PET-MAD and D3(BJ) (107 atoms): 494 s on 16 vCPUs (AMD EPYC).", "rev-vdW-DF2 single point of a molecule in the DFT code, with a search for lower electronic states (2 atoms): 12 s on 8 vCPUs (AMD EPYC).", "RPBE single point of a molecule in the DFT code, with a search for lower electronic states (2 atoms): 6 s on 8 vCPUs (AMD EPYC).", "HSE06-D3(BJ) single point of a molecule in the DFT code, with a search for lower electronic states (2 atoms): 14 s on 8 vCPUs (AMD EPYC).", "ωB97M-V single point of a molecule in the DFT code, with a search for lower electronic states (2 atoms): 33 s on 8 vCPUs (AMD EPYC).", "rev-vdW-DF2 single point, with a search for lower electronic states (105 atoms): 41 s on 16 vCPUs (AMD EPYC).", "RPBE single point, with a search for lower electronic states (105 atoms): 31 s on 16 vCPUs (AMD EPYC).", "HSE06-D3(BJ) single point, with a search for lower electronic states (105 atoms): 18 s on one H200.", "ωB97M-V single point, with a search for lower electronic states (105 atoms): 37 s on one H200.", "rev-vdW-DF2 single points on 2 structures in the DFT code, with a search for lower electronic states (107 atoms): 149 s on 16 vCPUs (AMD EPYC).", "RPBE single points on 2 structures in the DFT code, with a search for lower electronic states (107 atoms): 123 s on 16 vCPUs (AMD EPYC).", "HSE06-D3(BJ) single points on 2 structures in the DFT code, with a search for lower electronic states (107 atoms): 36 s on one H100.", "ωB97M-V single points on 2 structures in the DFT code, with a search for lower electronic states (107 atoms): 76 s on one H200.", "r²SCAN+rVV10 force constants by finite differences in the DFT code, 3 runs (105 to 107 atoms): 759 to 958 s each on 16 vCPUs (AMD EPYC).", "r²SCAN+rVV10 force constants by finite differences in the DFT code (2 atoms): 27 s on 8 vCPUs (AMD EPYC)."]}